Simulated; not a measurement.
{"formula": "Na2Al2Si3O10", "space_group": "C2", "property": "Pockels effect", "method": {"name": "r²SCAN perturbation theory for χ⁽²⁾, the Raman tensors, the Born charges and the vibrations at Γ, in a clamped cell at 0 K and at low optical frequency", "program": "The DFT code for χ⁽²⁾, the Raman tensors and the refractive indices for the vibrations, the Born charges and the clamped permittivity for the crystal's structure, with our own scripts for combining those by Veithen, Gonze and Ghosez's formula", "known_error": "In our tests on ten bulk crystals with gaps over 1.5 eV in r²SCAN, a main entry was typically 16% from the measured one and 0.6 to 1.3 times it, but three or four times off against films of AlN and GaN, and other entries were rougher."}, "notes": ["r is in Voigt's notation, with x along a, y along b and z normal to both. Symmetry gives the entries that aren't listed, and all change sign in the inverted crystal.", "Each largest value is over all polarisations of the light and directions of the field. The field's sense, which isn't given, is the one that makes r positive, and its parts' signs follow that.", "A field E changes the refractive index n by −n³rE/2.", "The electrons' and the ions' parts are given for the six largest entries only.", "The remaining notes are on the crystal's structure and ground state.", "The gap in r²SCAN is typically 20 to 30% too narrow, by our tests."], "caution": "The crystal's structure or ground state is in some doubt; see the notes after the results.", "values": {"largest_r_pm_per_V": 0.59, "largest_n3r_pm_per_V": 2.19, "largest_n3r_over_the_permittivity_along_the_field_pm_per_V": 0.25, "of_the_largest_r": {"light_polarised": "at θ = 65° from z and φ = 180° from x", "field": "along b", "electrons_part_pm_per_V": 0.1, "ions_part_pm_per_V": 0.49, "clamped_permittivity_along_the_field": 8.86, "vibrations_that_give_most": [{"frequency_cm-1": 106, "part_pm_per_V": 0.31, "kinetic_energy": "57% on O, 22% on Na, 11% on Al and 10% on Si"}]}, "r_pm_per_V": {"r12": -0.47, "r52": 0.27, "r61": -0.2, "r41": 0.12, "r43": 0.07, "r63": 0.07, "r22": -0.02, "r32": -0.01}, "electrons_parts_pm_per_V": {"r12": -0.07, "r52": 0.06, "r61": -0.07, "r41": 0.06, "r43": 0.02, "r63": 0.06}, "ions_parts_pm_per_V": {"r12": -0.4, "r52": 0.21, "r61": -0.13, "r41": 0.06, "r43": 0.05, "r63": 0.01}, "refractive_indices_for_light_polarised": {"along c": 1.548, "at θ = 46° from z and φ = 0° from x": 1.549, "along b": 1.558}}, "structure": {"cell": {"a": 15.98, "b": 6.397, "c": 11.483, "beta": 133.7}, "sites": [["Na", "4c", 0.1178, 0, 0.3588], ["Na", "4c", 0.2486, 0.2854, 0.8609], ["Al", "4c", 0.0987, 0.5161, 0.2221], ["Al", "4c", 0.1312, 0.763, 0.7177], ["Si", "2a", 0, 0.9003, 0], ["Si", "2b", 0, 0.1468, 0.5], ["Si", "4c", 0.0943, 0.5193, 0.4637], ["Si", "4c", 0.1264, 0.2734, 0.0223], ["O", "4c", -0.0058, 0.7119, 0.6455], ["O", "4c", 0.0313, 0.2878, 0.4148], ["O", "4c", 0.0449, 0.4479, 0.8873], ["O", "4c", 0.0603, 1.0421, 0.9553], ["O", "4c", 0.1008, 0.7662, 0.1597], ["O", "4c", 0.1146, 1.0166, 0.645], ["O", "4c", 0.1537, 0.3272, 0.1829], ["O", "4c", 0.1585, 0.5529, 0.6486], ["O", "4c", 0.1777, 0.5093, 0.4298], ["O", "4c", 0.249, 0.2538, 0.0709]], "relaxed_in": "r²SCAN", "starting_structure": "a calculated one from the Materials Project"}, "ground_state": {"method": "r²SCAN", "program": "dft", "energy_above_hull_meV_per_atom": 45, "magnetic_order": "none"}, "notes_on_the_results": {"notes": ["The electrons' response keeps r²SCAN's own gap, which is about 5.3 eV on its k-mesh, though a mesh can miss the band edges. The cell is clamped, as above its acoustic resonances, so the part that a piezoelectric strain adds is left out.", "The product n³r is largest for about the same light and field as r.", "The ratio of n³r to the clamped permittivity along the field is largest for about the same light and field as r.", "The structure was relaxed with older ones. The vibrations and the Born charges have the older ones too.", "The remaining notes are on the crystal's structure and ground state.", "Learned potentials relaxed some other structures of this formula and put them higher, and DFT didn't calculate them, so one may still be lower."]}, "run_times": {"this_property": ["r²SCAN DFPT Γ-point phonons, permittivity and Born charges with their ground state (34 atoms, 24 k-points, further k-points of its own for the field's response): 2.0 min on 16 vCPUs (Intel Xeon).", "r²SCAN DFPT Raman tensors and χ⁽²⁾ with their ground state (34 atoms, 18 k-points, further k-points of its own for the field's response): 2.3 min on 16 vCPUs (Intel Xeon).", "Together these used 68 vCPU-minutes."]}}